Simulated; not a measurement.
{"formula": "In3SnSe4", "space_group": "I4/mmm", "property": "plasma frequency and Fermi velocity", "method": {"name": "r²SCAN+rVV10", "program": "The DFT code and BoltzTraP2 26.3.1", "known_error": "In our tests on 28 metals, its plasma frequencies missed the measured ones by 13% in the median and were mostly too high, most of all in the magnets Fe and FeSn, at 1.7 and 2.6 times the measured."}, "notes": ["BoltzTraP2 interpolated the bands from 278 irreducible k-points. The sums over the Fermi surface are at 300 K, without spin–orbit coupling. The plasma frequency is Drude's, unscreened. All electrons are taken to have one mean free path λ, which isn't calculated. Correlations that make electrons heavier are left out."], "structure": {"cell": {"a": 5.865, "c": 11.775}, "sites": [["In", "2a", 0, 0, 0], ["In", "4d", 0, 0.5, 0.25], ["Sn", "2b", 0, 0, 0.5], ["Se", "4c", 0, 0.5, 0], ["Se", "4e", 0, 0, 0.2481]], "relaxed_in": "r²SCAN+rVV10", "starting_structure": "a calculated one from the Alexandria database"}, "values": {"plasma_frequency_eV": 4.78, "rms_fermi_velocity_1e5_m_per_s": 7.24, "resistivity_times_mean_free_path_1e-16_ohm_m2": 17.0, "lowest_plasma_frequency_eV": 4.54, "highest_plasma_frequency_eV": 4.89, "resistivity_times_mean_free_path_along_best_axis_1e-16_ohm_m2": 16.2, "resistivity_times_mean_free_path_along_worst_axis_1e-16_ohm_m2": 18.7}, "ground_state": {"method": "r²SCAN+rVV10", "program": "dft", "energy_above_hull_meV_per_atom": 98, "magnetic_order": "none"}, "notes_on_the_results": {"notes": ["The plasma frequency is 4.89 eV in the ab plane and 4.54 along c, with a root mean square of 4.78. On their own k-mesh, these sums have 0.42 states per eV and atom at the Fermi level.", "The resistivity times λ is 16.2 × 10⁻¹⁶ Ω m² in the ab plane and 18.7 along c, with a harmonic mean of 17.0."]}, "run_times": {"this_property": ["r²SCAN+rVV10 single point with band energies (8 atoms, 245 k-points, bands at 46 k-points): 25 s on 4 vCPUs (Intel Xeon).", "r²SCAN+rVV10 single point with band energies, 4 runs (8 atoms, 245 k-points): from 10 s (bands at 105 k-points) to 37 s (bands at 278 k-points) on 16 vCPUs (Intel Xeon), summing to 1.7 min.", "BoltzTraP2, band interpolation and Boltzmann transport, 3 runs (8 atoms, 4 bands): from 8 s (46 irreducible k-points) to 8 s (278 irreducible k-points) on 4 vCPUs (Intel Xeon), summing to 24 s.", "Together these used 30 vCPU-minutes."]}}